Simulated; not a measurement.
{"formula": "Rb2Zr(IO3)6", "space_group": "R-3", "property": "dielectric response", "method": {"name": "r²SCAN perturbation theory, at 0 K", "program": "dft", "known_error": "In our tests against measurements, in r²SCAN, electronic permittivities under 5, in transition metals' compounds, were typically 10% off (4 crystals), and static ones under 20 were 4% off (85, mostly measured at room temperature)."}, "notes": ["The indices and the reflectance, at normal incidence, hold well below the gap and above the vibrations, and the polarisability is by Clausius and Mossotti's relation. A single permittivity is a mean over directions, and the single index and the reflectance follow from the mean electronic permittivity. The principal indices are listed lowest first, and the birefringence is their spread.", "Tensors have x along a and y in the plane of a and b, and a Born tensor is that of the atom at its site's listed position, with a row for each direction of the field. An element's sites are numbered in the structure's order.", "The listed frequencies are harmonic, at Γ and transverse, with each degenerate set given once. Stability away from Γ wasn't calculated.", "The values leave out spin–orbit coupling.", "The remaining notes are on the crystal's structure and ground state.", "The gap in r²SCAN is typically 20 to 30% too narrow, by our tests."], "structure": {"cell": {"a": 11.63, "c": 11.599}, "sites": [["Rb", "6c", 0, 0, 0.3335], ["Zr", "3a", 0, 0, 0], ["I", "18f", 0.0137, 0.3954, 0.7807], ["O", "18f", 0.0434, 0.5781, 0.3564], ["O", "18f", 0.0463, 0.1586, 0.1104], ["O", "18f", 0.0681, 0.5478, 0.122]], "relaxed_in": "r²SCAN", "starting_structure": "a measured one from the Crystallography Open Database"}, "values": {"static_permittivity": 13.9, "electronic_permittivity": 3.74, "ionic_permittivity": 10.1, "refractive_index": 1.93, "principal_refractive_indices": [1.929, 1.929, 1.943], "birefringence": 0.015, "reflectance_below_the_gap": 0.101, "electronic_polarisability_Å3_per_formula_unit": 51.6, "static_permittivity_tensor": [[13.5, 0, 0], [0, 13.5, 0], [0, 0, 14.5]], "electronic_permittivity_tensor": [[3.72, 0, 0], [0, 3.72, 0], [0, 0, 3.78]], "born_charges_e": [{"site": "Rb", "mean": 1.33, "tensor": [[1.39, 0.01, 0], [-0.01, 1.39, 0], [0, 0, 1.21]]}, {"site": "Zr", "mean": 6.42, "tensor": [[6.99, -0.25, 0], [0.25, 6.99, 0], [0, 0, 5.28]]}, {"site": "I", "mean": 4.16, "tensor": [[3.88, 1.36, -0.11], [1.08, 4.17, 0.24], [0.02, -0.84, 4.41]]}, {"site": "O1", "mean": -1.64, "tensor": [[-1.02, 0.05, -0.3], [-0.11, -1.23, -0.56], [-0.61, 0.29, -2.69]]}, {"site": "O2", "mean": -2.26, "tensor": [[-1.35, 0.67, 0.31], [1.37, -3.9, -1.14], [0.4, -0.81, -1.51]]}, {"site": "O3", "mean": -1.77, "tensor": [[-1.92, 0.99, 0.62], [0.66, -1.89, -0.36], [0.83, -0.54, -1.5]]}], "infrared_active_frequencies_cm-1": [57, 68, 86, 95, 96, 102, 115, 133, 155, 173, 188, 212, 267, 280, 310, 320, 358, 379, 400, 419, 662, 682, 736, 759, 797, 810], "permittivity_that_each_adds": [2.09, 2.12, 0.46, 0.12, 0.97, 0.03, 0.02, 0.21, 1.05, 0.09, 0.0, 0.19, 0.03, 0.67, 0.08, 0.19, 0.32, 0.18, 0.11, 0.08, 0.77, 0.03, 0.29, 0.03, 0.01, 0.0], "other_optical_frequencies_cm-1": [52, 61, 79, 83, 91, 100, 114, 126, 137, 166, 178, 204, 239, 251, 313, 339, 352, 358, 403, 413, 680, 736, 764, 767, 826, 861], "highest_polar_longitudinal_frequency_cm-1": 833}, "ground_state": {"method": "r²SCAN", "program": "dft", "energy_above_hull_meV_per_atom": 0, "magnetic_order": "none"}, "notes_on_the_results": {"notes": ["Of the 10.1 that the ions add to the mean permittivity, 2.12 comes from the vibration at 68 cm⁻¹ (kinetic energy 41% Rb, 37% I and 18% O), 2.09 from that at 57 cm⁻¹ (46% Rb, 38% O and 10% I) and 1.05 from that at 155 cm⁻¹ (75% O, 12% I and 12% Zr). The polar vibrations' mean frequency, weighted by what each adds and taken over inverse squares, is 86 cm⁻¹.", "The lowest optical vibration's kinetic energy is 65% I and 34% O, and the highest one's 95% O.", "The structure's symmetry forbids piezoelectricity."]}, "run_times": {"this_property": ["r²SCAN DFPT Γ-point phonons, permittivity and Born charges with their ground state (27 atoms, 3×3×3 k-mesh, further k-points of its own for the field's response): 65 s on 16 vCPUs (AMD EPYC)."]}}